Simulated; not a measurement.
{"formula": "Eu3AsSe2", "space_group": "Immm", "property": "electric field gradients and quadrupole couplings", "method": {"name": "r²SCAN+rVV10", "program": "dft", "known_error": "In our tests on 74 crystals, none a known magnet or with a U, 83 quadrupole couplings lay typically 10% from the measured ones, but small ones can be far off, and in four salts with nearly degenerate d orbitals Fe's Mössbauer splittings were mostly 1.6 to 3 times too large."}, "notes": ["The gradients are for atoms at rest. Vzz is the tensor's principal value of largest size. A coupling is the size of eQVzz/h, for the isotope's tabulated quadrupole moment Q (Stone, IAEA, INDC(NDS)-0833, 2021). A site's number counts its element's sites in the structure's order.", "Spin–orbit coupling is left out, which can move the gradients at and beside Eu. In our tests it moved some heavy elements' by next to nothing, and Bi's in Bi₂Se₃ by over half.", "We haven't compared a gradient at Eu with measurement, so the known error doesn't cover it.", "The gradients are those of the magnetic state, whose order, uneven filling of the orbitals or slight distortion can give a site a gradient or an asymmetry that the structure's symmetry forbids. Where it makes a site's atoms differ, the largest is given. An NQR line leaves out the hyperfine field of that order, which would split it.", "The remaining notes are on the crystal's structure and ground state.", "r²SCAN can make the volume of a compound of divalent Eu 5% too small."], "caution": "Some of these results are doubtful; see the notes after them.", "structure": {"cell": {"a": 4.274, "b": 6.048, "c": 12.882}, "sites": [["Eu", "2a", 0, 0, 0], ["Eu", "4i", 0, 0, 0.3374], ["As", "2d", 0.5, 0, 0.5], ["Se", "4j", 0.5, 0, 0.1681]], "relaxed_in": "r²SCAN+rVV10", "starting_structure": "a guess, made by putting other elements into another crystal's structure, and relaxing or resizing it with learned potentials"}, "values": {"sites": {"Eu1": {"Vzz_1e21_V_per_m2": -7.46, "asymmetry": 0.12, "isotope": "151Eu", "quadrupole_coupling_size_MHz": 163, "highest_NQR_line_MHz": 48.7}, "Eu2": {"Vzz_1e21_V_per_m2": 2.66, "asymmetry": 0.31, "isotope": "151Eu", "quadrupole_coupling_size_MHz": 58.0, "highest_NQR_line_MHz": 17.1}, "As": {"Vzz_1e21_V_per_m2": 1.06, "asymmetry": 0.96, "Vzz_axis": "along b (towards a neighbouring Eu)", "isotope": "75As", "quadrupole_coupling_size_MHz": 7.97, "highest_NQR_line_MHz": 4.55}, "Se": {"Vzz_1e21_V_per_m2": -0.78, "asymmetry": 0.45}}}, "ground_state": {"method": "r²SCAN+rVV10", "program": "dft", "energy_above_hull_meV_per_atom": 0, "magnetic_order": "ferromagnetic"}, "notes_on_the_results": {"notes": ["By Löwdin's projections, As's p orbital along the axis of Vzz holds 1.31 electrons, and the two across it 1.31 each on average. These counts move charge from anions to cations, so they compare only between sites with like neighbours, and to about 0.03 electron. In our tests an imbalance of under 0.2 electron followed the gradient poorly.", "At Eu1, Eu2 and Se, a coarser mesh of k-points may change the gradient by up to a quarter, or by 0.04 × 10²¹ V/m² where it is small.", "Where the asymmetry is near 1, Vzz's sign and axis say little.", "The remaining notes are on the crystal's structure and ground state.", "r²SCAN puts europium's filled 4f states too high, which often closes a gap, and then makes its magnetic order unreliable. In that functional the crystal's electrons nearly fill whole bands, so the real one may well be a semiconductor.", "r²SCAN+rVV10 can choose the wrong magnetic order in a metal."]}, "run_times": {"this_property": ["r²SCAN+rVV10 single point with electric field gradients, 2 runs (6 atoms, spin-polarised): 92 s (1,125 k-points) and 3.3 min (2,560 k-points) on 16 vCPUs (Intel Xeon).", "r²SCAN+rVV10 single point (6 atoms, 576 k-points, spin-polarised): 4.2 min on 16 vCPUs (Intel Xeon).", "Together these used 2.4 vCPU-hours."]}}